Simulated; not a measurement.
{"formula": "Pb3ZrTi2O9", "space_group": "Pmm2", "property": "point defect", "of": {"defect": "Bi on Pb's site", "site": ["Pb", "1a", 0, 0, 0]}, "method": {"name": "r²SCAN supercell at one k-point, searched from several starting structures in PBEsol, corrected for its size, and set against HSE06's band edges", "program": "VASP 6.6.1, with our DFT code for the band edges and the permittivity, and pydefect 0.10.1 for the correction"}, "notes": ["Charges from +1 to −1 were calculated, in a supercell of 90 atoms whose images lie 9.6 Å apart. There, at one mean-value k-point, away from Γ, VASP relaxed nine defect structures with PBEsol, and then, with r²SCAN, the best at each charge that the defect held. A relaxation stops, often at its first step in the second functional, once it is predicted to gain under 4 meV more in the first or 8 meV in the second, and that gain is counted. One that runs out of steps may have up to 50 meV left. The size correction (after Kumagai and Oba) uses a static permittivity of 18 to 131 by axis. Of two sites it is on the one that is lowest at a charge of +1, by 0.13 eV in PBEsol. Its other charges were started only there, and on another site its levels may differ.", "Only the nearest neighbours are listed, so longer bonds may be left out. In such a compound of Pb and Ti, HSE06's gap may be too wide as well as too narrow, and the levels' depths err with it. The edges' error also passes into the formation energies of charged states, and of those with a shallow or localised carrier.", "The remaining notes are on the crystal's structure and ground state.", "The gap in r²SCAN is typically 20 to 30% too narrow, by our tests."], "caution": "Some of these results are doubtful; see the notes after them.", "values": {"host_band_gap_eV": 3.39, "stable_charges": [1], "further_charges_may_be_stable": true, "transition_levels": [], "formation_energy_with_fermi_level_at_valence_band_top_eV": {"+1": -1.84}, "formation_energy_with_fermi_level_in_mid_gap_eV": -0.15, "growth_for_these_energies": {"favours_the_defect": "most", "chemical_potentials_from_elements_at_0_K_eV": {"Bi": 0.0, "Pb": -0.34}, "in_equilibrium_with": ["the phases into which the crystal would decompose, in its place", "elemental Bi", "solid PbO from the Materials Project", "solid PbTiO₃ from the Materials Project", "solid Bi₁₂TiO₂₀ from the Materials Project"]}}, "structure": {"cell": {"a": 3.965, "b": 11.792, "c": 4.367}, "sites": [["Pb", "1a", 0, 0, 0], ["Pb", "2g", 0, 0.3251, 0.0011], ["Zr", "1d", 0.5, 0.5, 0.5586], ["Ti", "2h", 0.5, 0.1622, 0.5511], ["O", "1b", 0, 0.5, 0.6613], ["O", "1c", 0.5, 0, 0.6529], ["O", "1d", 0.5, 0.5, 0.1114], ["O", "2g", 0, 0.1625, 0.6438], ["O", "2h", 0.5, 0.163, 0.1517], ["O", "2h", 0.5, 0.3231, 0.6486]], "relaxed_in": "r²SCAN", "starting_structure": "a calculated one from the Materials Project"}, "ground_state": {"method": "r²SCAN", "program": "our DFT code", "energy_above_hull_meV_per_atom": 23, "magnetic_order": "none"}, "notes_on_the_results": {"notes": ["Aligned by the mean electrostatic potential, HSE06's valence-band top lies 0.39 eV below r²SCAN's, and its conduction-band bottom 0.54 eV above r²SCAN's, whose gap is 2.46 eV with the supercell's settings. These values leave out spin–orbit coupling, which narrows the ground state's gap by 0.02 eV. Unless it is said below, a deep level stays put while those edges move, so its depth changes by that edge's shift.", "It isn't known whether the defect can turn negative.", "At a charge of +1, it has 8 O at 2.26 to 2.82 Å, where Pb had 8 O at 2.47 to 2.84 Å. At a charge of 0 the defect has the localised electron. 81% of its orbital is on one Ti. The Ti's 6 bonds to O, of 1.76 to 2.59 Å, lengthen by between 0.04 and 0.11 Å.", "These energies put the crystal 23 meV per atom above its competing phases of other formulas, which is within the functional's error, so it is taken as level with them, which narrows the chemical potentials' range or fixes them.", "The following capture's numbers are only for information, and aren't settled, since the energy of one of its two charges isn't. At a charge of 0 the defect can capture a hole from the valence-band top, which frees 3.06 eV. The atoms then move, by 1.9 amu^½ Å in mass-weighted distance, and give 0.75 eV to phonons, so the emission peaks at 2.31 eV. Of that relaxation, 0.26 eV is the correction for the cell's size, mostly for the ions' polarisation beyond it. The motion and its forces are only those within the cell. By the forces that set off that motion, the phonons' mean energy is 75 meV, and so the Huang–Rhys factor is 10.0. That makes the band 0.56 eV wide at half its height in the cold, and 0.59 eV at 300 K. The two states' parabolas cross 1.8 eV up, which is the classical barrier to capture without light. Any error in HSE06's gap passes into these energies.", "Spin–orbit coupling is left out, and could move a level in the 6p shell of Bi by half an eV or more, though hardly one in its 6s shell. At a charge of −1 the extra electrons spread widely from each of the search's usual starting structures that settled in PBEsol, whose conduction band lies too low. So three distorted starting structures were relaxed again at a k-point where that band lies 0.12 eV higher. None gave a settled structure with those electrons localised in the gap. A DX centre isn't ruled out.", "An electron traps itself beside it by 0.33 eV, and in the perfect crystal by 0.26 eV, so the defect hardly binds it, and the energy and levels at a charge of 0 aren't counted.", "These numbers aren't settled, and are only for information. With the Fermi level at the valence-band top, the formation energy came out at 1.22 eV at a charge of 0. A localised carrier's energy is from an orbital of the distorted cell without it, and moves with its band edge from r²SCAN to HSE06. Counted from the valence-band top, the runs put the level (+1/0) at 3.06 eV.", "O₂ is taken as no richer than at 1000 K and 1 bar, and all else is at 0 K. With the Fermi level less than 1.84 eV above the valence-band top its energy is below zero, so it would form until it had pushed the Fermi level back.", "Another form of this crystal is 2 meV per atom lower, so this one may be unstable to a distortion that this supercell can't hold."], "on_the_method": {"known_error": "Twenty donors' levels were 0.15 eV from measured ones on average, but the seven deeper than 0.1 eV were 0.4 off and the worst 1.4; formation energies were 0.5 eV off for Schottky and Frenkel pairs, nearly all in halides, and a like calculation of neutral oxygen vacancies was 0.8 eV off."}}, "run_times": {"this_property": ["Our DFT code, r²SCAN single point (15 atoms, 50 k-points): 11 s on 4 vCPUs (AMD EPYC).", "Our DFT code, HSE06 single point with band energies (15 atoms, 50 k-points, bands at 5 k-points): 1.9 min on 16 vCPUs (AMD EPYC).", "Our DFT code, r²SCAN single point with band energies (15 atoms, 96 k-points, bands at 4 k-points): 15 s on 4 vCPUs (AMD EPYC).", "Our DFT code, r²SCAN DFPT Γ-point phonons, permittivity and Born charges with their ground state (15 atoms, 72 k-points, further k-points of its own for the field's response): 53 s on 16 vCPUs (AMD EPYC).", "Our DFT code, r²SCAN DFPT Γ-point phonons with their ground state (15 atoms, 288 k-points): 2.2 min on 16 vCPUs (AMD EPYC).", "pydefect, finite-size charge corrections, 15 runs: 2 to 6 s each on 4 vCPUs, summing to 54 s.", "Its runs, timed or not, include those on the perfect crystal, and any on an element, but not those behind its hull of competing phases."]}}